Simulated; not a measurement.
{"fragment": "O2", "formula": "O2", "covered_by": "(Cp)*, 3 in the cell, or 1.6 a nm²", "abbreviations": {"Cp": "cyclopentadienyl, C5H5"}, "face": "Ir(211)", "about": "Part of a network of reactions for the thermal atomic layer deposition of Ir on itself. The slab was cut from the crystal at rev-vdW-DF2's lattice (a = 3.859 Å), and is 8.5 Å thick, with its lowest 50% of atoms held. It has (111) terraces three atoms wide, between (100) steps. In rev-vdW-DF2's tests of this slab with Cl, CO and an adatom, a finer k-mesh than the energies' moved an energy of adsorption by up to 0.008 eV (0.4%), a wider cell (where the site was the same) by 0.009 eV (0.5%), and more held layers by 0.02 eV (1.2%), where the percentages are of those energies' mean size.", "method": "Plane-wave PAW DFT in our DFT code. rev-vdW-DF2 made the structures and vibrations, from starts that learned potentials proposed, and r²SCAN+rVV10, optB88-vdW and RPBE are single points on those structures. optB88-vdW is close kin to rev-vdW-DF2, so their agreement shows little. RPBE has no dispersion, so it binds large fragments too weakly, to the slab and to each other. A star marks what is adsorbed. Energies are electronic, with no zero-point energy unless they say so. PET-MAD ran with D3 dispersion. The slab is Ir120, with its lowest 60 atoms held, in a cell of 1.82 nm² by 25 Å, with a dipole correction. Its k-mesh is 2×2 shifted for structures and 2×2 shifted for energies, which are extrapolated from a Gaussian smearing of 0.2 eV. Each energy had a search for lower electronic states. rev-vdW-DF2's also tested for a magnet, and the other methods have spin only where it found one. In a bond or a structure the slab's atoms are marked (s) and the layer's (l), and z is from the slab's highest atom under the layer alone. Atoms count as bonded within 1.22 times the sum of their covalent radii plus 0.1 Å, and hollows of different stacking aren't told apart. Wavenumbers are with the slab held still, so by the reduced mass the stretch of a bond to one of its atoms is too low, by up to about half where that atom is much the lighter. The layer is held still too, so the stretch of a heavy atom's bond to one of its light atoms can be several times too low. The layer's copies are spectators, and whatever the equation names is added to them. Every structure has that same count, which stay whole on the slab but are arranged anew, and its energy is taken against the layer alone, as its own search arranged it, which needn't be the lowest way. What is added can squeeze the spectators into the rest of a small cell, which can cost more than on a wide face at this coverage. Only a metal atom that is added, bare or in a complex, may bond to spectators, and not if one of its ligands is their like. Any other bond to one counts as another species, and so as another step. Whether such a layer would form, or last at a process's temperature, isn't tested here.", "the_layer_alone_in_rev-vdW-DF2": {"copies_by_their_bonds": {"C to 1 Ir (×5)": 3}}, "known_errors": ["Against 9 binding energies of H, O and small molecules on Ru, Rh and Ir, derived from measurements, the mean absolute error was 0.33 eV (29% of the mean size) in rev-vdW-DF2, 0.49 (43%) in r²SCAN+rVV10, 0.33 (29%) in optB88-vdW and 0.29 (25%) in RPBE. In rev-vdW-DF2, all of them were too strong. RPBE's error is mostly that of NH₃ and two alkanes, which it binds too weakly or not at all. In rev-vdW-DF2, 7 differences between them of over 0.2 eV (0.61 on average) were 25% off, and 100% had the right sign. So rev-vdW-DF2 missed our pass mark (0.2 eV and 25%, with differences under 50% off and 85% right in sign). Trends between faces are barely tested. No measured case had a halogen, a precursor or a large ligand, or was on Mo or a compound.", "That check is of clean faces. Among spectators only two values were checked, water's binding among O on Ru and CO's barrier to burning among O on Rh (with 0.44 of a layer, against the measured 0.5), and the mean absolute error was 0.18 eV (20% of the mean size) in rev-vdW-DF2, 0.33 (37%) in r²SCAN+rVV10, 0.18 (21%) in optB88-vdW and 0.27 (30%) in RPBE. These are too few for a pass.", "A lower arrangement may exist. A fragment that is no step's reactant has seldom had such a start.", "Of 161 random states and tops on covered faces, a search twice as long from another seed found one lower by over 0.1 eV for 29 (18%), by 1.12 eV at most, and only a higher one for 25. It found one for 1 of the 2 that had none.", "In 14 random cases with no spin in the narrower cells, VASP's r²SCAN+rVV10 gave the saddles' heights over their two ends within 0.008 eV of this program's on average (1.0% of their mean size), and 0.04 eV at worst."], "search": "The learned potential PET-MAD relaxed 56 starts, and then 32 changes to the lowest. The starts brought the free molecule down onto the layer or into a hole in it, or took its poses from the clean face, so a lower form may lie behind a barrier. Some were set aside, as it bonded to a spectator (6 starts); it broke up (2 starts). Another learned potential relaxed the lowest again. DFT relaxed 4 of the proposed structures.", "reaction": "O2(g) → O2*", "its_energy_eV": {"covered": {"rev-vdW-DF2": -2.61, "r²SCAN+rVV10": -2.56, "optB88-vdW": -2.64, "RPBE": -2.0, "range": "0.64 eV, 26% of their mean size (0.08 eV without RPBE)", "signs": "agree"}}, "in_rev-vdW-DF2": {"bonded": "O to 1 Ir (×2)", "bonds_to_the_slab_Å": {"O1–Ir(s)": [1.92], "O2–Ir(s)": [1.93]}, "own_bonds_Å": {"O1–O2": 1.48}, "bader_charge_e": -0.8, "bader_charges_e": {"O1": -0.41, "O2": -0.4}, "work_function_eV": {"the_layer_alone": 4.24, "with_it": 4.41}, "wavenumbers_cm-1": "85 253 270 281 557 567", "to_the_nearest_spectators_Å": ["O1–H(l) 3.31", "O1–H(l) 3.75", "O2–H(l) 4.64"], "structure_Å": "O1 0.00 0.00 1.70; O2 0.30 -1.45 1.71; Ir(s) -0.60 0.50 -0.05; Ir(s) -0.05 -2.16 -0.04; H(l) -2.48 2.16 2.10; H(l) 2.67 2.63 1.84; H(l) -4.21 -2.52 1.56"}, "notes": ["So that value says nothing of the layer's effect, and isn't given."], "run_times": ["a search for a fragment's layers with the learned potential PET-MAD (220 atoms): 7,544 s on 16 vCPUs (AMD EPYC).", "anneals by molecular dynamics, and relaxations with a learned potential, and not DFT (150 atoms): 92 s on one shared H100.", "relaxations with a learned potential, and not DFT, 2 runs (150 to 152 atoms): 2 to 3 s each on one shared H100.", "rev-vdW-DF2 relaxation of a slab in our DFT code, 8 runs (150 to 152 atoms): 439 to 1,775 s each on 16 vCPUs (AMD EPYC, Intel Xeon).", "rev-vdW-DF2 single point on a slab in our DFT code, with a search for lower electronic states, 4 runs (150 to 152 atoms): 77 to 819 s each on 16 vCPUs (AMD EPYC, Intel Xeon).", "a search for a fragment's poses with the learned potential PET-MAD (122 atoms): 337 s on 16 vCPUs (Intel Xeon).", "a search for a fragment's poses among spectators with the learned potential PET-MAD (152 atoms): 380 s on 16 vCPUs (AMD EPYC).", "r²SCAN+rVV10 single point on a slab in our DFT code, with a search for lower electronic states, 2 runs (150 to 152 atoms): 275 to 479 s each on 16 vCPUs (AMD EPYC, Intel Xeon).", "optB88-vdW single point on a slab in our DFT code, with a search for lower electronic states, 2 runs (150 to 152 atoms): 104 to 316 s each on 16 vCPUs (AMD EPYC, Intel Xeon).", "RPBE single point on a slab in our DFT code, with a search for lower electronic states, 2 runs (150 to 152 atoms): 76 to 138 s each on 16 vCPUs (AMD EPYC, Intel Xeon).", "rev-vdW-DF2 force constants of an adsorbate by finite differences in our DFT code (152 atoms): 1,139 s on 16 vCPUs (Intel Xeon)."]}